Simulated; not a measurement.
{"property": "how strain changes a hop's barrier", "host": "silicon", "formula": "Si", "defect": "Sb on a site of Si paired with a vacancy of Si", "symbol": "Sb_Si–v_Si", "method": "Plane-wave PAW DFT in our DFT code, in a supercell of 256 sites with one k-point away from Γ, Gaussian smearing of 0.01 eV and no symmetry, at 0 K and without vibrations, dispersion or spin–orbit coupling. The starts are the lowest form and the highest saddle of the lowest path for long-range travel that a search with elastic bands had found in r²SCAN, without strain and with an older build. That path keeps the vacancy within 4.6 Å of the guest. r²SCAN relaxed the atoms to 0.005 eV/Å without strain, and to 0.01 at each strain of the series. The saddle, to twice those forces, came from a minimum-mode search that tested its curvature and order once but not its ends, and was mostly followed by relaxations across that mode and our own Newton steps along it. HSE06, PBEsol and DD-r²SCAN each moved the atoms again, without strain. Each method has its own lattice and elastic constants, and its cutoff's middle is 450 eV in r²SCAN, 390 eV in HSE06, 390 eV in PBEsol and 450 eV in DD-r²SCAN. DD-r²SCAN is a dielectric-dependent global hybrid on r²SCAN, whose 8.5% of exact exchange is the inverse of r²SCAN's optical permittivity. Each relaxed cell was searched for lower electronic states. A strained one starts from the unstrained structure and magnetic order, so another form may come lower under strain. Dipoles come from the stress less the perfect supercell's, averaged over the defect's own symmetry. Charged formation energies have Kumagai and Oba's correction, with r²SCAN's static permittivity and its slope in the strain. Their dipoles take the band edge's own slope, in place of the program's estimated offset. A barrier is a plain difference of energies.", "known_error": "This kind missed its check against measurements. The main methods missed five measured migration volumes, all small, by 93% of their mean size on average. Only one was in a host with a gap, germanium, where r²SCAN has the right sign but over twice the size. No saddle's anisotropy was checked. A migration volume can depend on the supercell's size, mostly in oxides and Ge. In r²SCAN a larger supercell changed 13 of 77 migration volumes by over 10% and 0.5 Å³, with a median of 19% among those. Ten of them were among the 32 in oxides, and two among the five in Ge.", "definitions": "Strain and stress are positive in tension. The conventional cell's a lies along x and its b in the plane of x and y, and tensors are listed as xx, yy, zz, yz, xz and xy. The elastic dipole is minus the formation energy's slope in the strain, with the atoms' chemical potentials fixed. The relaxation volume is that energy's slope in the pressure, where 1 Å³ is 6.24 meV/GPa. It's the crystal's change of volume at a fixed number of sites. An atom's listed neighbours are only its nearest, and may leave out bonds that are over about a tenth longer. So these volumes and the series leave out the new site that a vacancy's atom may take elsewhere, which its formation volume and enthalpy would include. A charged defect's values depend on where its electrons go, and have the Fermi level tied to the valence band's top unless they name the conduction band. Where a strain splits either edge, dipoles and slopes take its mean. The barrier is the saddle's energy over the lowest form's, which needn't lie beside it, and leaves out the defect's formation. The migration dipole is the saddle's less the mean over the lowest form's orientations, and a positive migration volume means that pressure raises the barrier. Under biaxial strain the crystal is a film on the named plane with a free face, and under uniaxial stress a bar along the named direction with free sides, both by linear elasticity. Slopes are for the printed orientation under each equivalent plane or direction. The series takes at each sign the one that lowers the energy most, as if the defect could turn, and does so for the form and the saddle separately, so it gives the easiest copy of this hop, which needn't be enough for long-range travel. The barrier's slopes hold only while a strain splits the lowest form's orientations by less than kT.", "notes": ["Another saddle on the path lay within 0.15 eV of this one, and could become the highest under strain.", "This charge needn't be the stable one at a given Fermi level.", "HSE06 has no value for the lowest form, since an atom moved 0.36 Å from r²SCAN's structure.", "DD-r²SCAN has no value for the lowest form, since its spin was shared out differently.", "At a volume change of +1.5% in r²SCAN, the lowest form may have changed its form, as an atom moved 0.18 Å, its spin moved and its energy is 27 meV lower than the stresses account for.", "At a volume change of +1.5% in r²SCAN, the search took the lowest form to another electronic state, 0.01 eV lower.", "At a biaxial strain of -2% in r²SCAN, the lowest form may have changed its form, as an atom moved 0.41 Å.", "At a biaxial strain of -1% in r²SCAN, the lowest form may have changed its form, as an atom moved 0.37 Å and its energy is 92 meV lower than the stresses account for.", "At a uniaxial strain of -1% in r²SCAN, the lowest form may have changed its form, as an atom moved 0.36 Å and its energy is 41 meV lower than the stresses account for.", "At some strains the program doubted the state or energy of the lowest form (replaced_spins).", "PBEsol has no value for the saddle, since an atom moved 0.84 Å from r²SCAN's structure.", "In r²SCAN the search for lower electronic states lowered the saddle by 0.07 eV, and the values are for that lower state.", "At a uniaxial strain of -1% in r²SCAN, the saddle may have changed its form, as an atom moved 0.20 Å and its energy is 17 meV higher than the stresses account for.", "The series has no value for the saddle at a biaxial strain of -2%, a biaxial strain of -1% and a biaxial strain of +2%, since its run didn't finish.", "In r²SCAN the migration volume is -0.2 Å³ by the energies at the two pressures, against 1.8 by the stress, so it's unsure or changes quickly with the volume."], "host_crystal": {"space_group": "Fd-3m", "a_b_c_Å": {"r²SCAN": [5.444, 5.444, 5.444], "HSE06": [5.439, 5.439, 5.439], "PBEsol": [5.432, 5.432, 5.432], "DD-r²SCAN": [5.438, 5.438, 5.438]}, "volume_per_atom_Å3": {"r²SCAN": 20.17, "HSE06": 20.11, "PBEsol": 20.04, "DD-r²SCAN": 20.1}, "bulk_modulus_GPa": {"r²SCAN": 97, "HSE06": 98, "PBEsol": 94, "DD-r²SCAN": 99}, "elastic_constants_in_r²SCAN_GPa": {"C11": 168, "C12": 61, "C44": 81}, "band_gap_eV": {"r²SCAN": 0.77, "HSE06": 1.14, "PBEsol": 0.47, "DD-r²SCAN": 1.13}, "gap_under_pressure_meV_per_GPa": {"r²SCAN": -17.7, "HSE06": -17.8, "PBEsol": -18.8, "DD-r²SCAN": -17.0}}, "lowest_form": {"charge": 1, "net_spin_μB": 0, "structure_in_r²SCAN": {"point_group_within_0.04_Å": "3m", "in_words": "One Sb has 3 Si at 2.58 to 2.59 Å, and lies 0.33 Å from a site of Si, which in the perfect crystal has 4 neighbours at a mean 2.36 Å. A site of Si, which in the perfect crystal has 4 neighbours at a mean 2.36 Å, is empty, with 1 Sb at 2.02 Å and 3 Si at 2.28 to 2.29 Å from its middle.", "nearest_atoms_Å": ["Sb -0.58 0.58 -0.58", "Si 1.94 -1.94 -0.65", "Si -0.66 -1.95 1.94", "Si 1.95 0.66 1.94", "Si -2.21 2.21 0.60", "Si -2.21 -0.60 -2.21", "Si 0.60 2.21 -2.21"]}, "Bader_charges_and_volumes_in_r²SCAN": "Sb -0.16 e and 31.4 Å³", "elastic_dipole_eV": {"r²SCAN": [-0.9, -0.9, -0.9, -4.2, 4.2, -4.2], "PBEsol": [-5.3, -5.3, -5.3, -4.8, 4.8, -4.8]}, "relaxation_volume_Å3": {"r²SCAN": -1.4, "PBEsol": -9.0}, "relaxation_volume_with_the_Fermi_level_at_the_conduction_band_Å3": {"r²SCAN": -4.2, "PBEsol": -12.0}}, "saddle": {"charge": 1, "net_spin_μB": 0, "structure_in_r²SCAN": {"point_group_within_0.04_Å": "1", "in_words": "One Sb has 4 Si at 2.55 to 2.56 Å, and lies on a site of Si, which in the perfect crystal has 4 neighbours at a mean 2.36 Å. A site of Si, which in the perfect crystal has 4 neighbours at a mean 2.36 Å, is empty, with 2 Si at 2.11 to 2.12 Å and 2 Si at 2.33 Å from its middle. The largest moments, in μB, are 0.40 on Si, -0.39 on Si, -0.17 on Si and 0.16 on Si.", "nearest_atoms_Å": ["Sb -2.06 0.69 0.69", "Si 0.76 0.44 -1.92", "Si 0.75 -1.87 0.49", "Si 3.43 -1.99 -2.05", "Si 3.44 0.61 0.66", "Si -0.55 -0.79 2.12", "Si -3.53 2.16 2.16", "Si -0.52 2.08 -0.80", "Si -3.51 -0.80 -0.81"]}, "Bader_charges_and_volumes_in_r²SCAN": "Sb -0.42 e and 30.2 Å³", "elastic_dipole_eV": {"r²SCAN": [4.8, -3.7, -0.2, 4.1, -0.2, 0.1], "HSE06": [4.2, -4.3, -0.2, 3.4, -0.1, 0.1], "DD-r²SCAN": [5.2, -3.6, -0.4, 4.9, -0.1, 0.1]}, "relaxation_volume_Å3": {"r²SCAN": 0.4, "HSE06": -0.2, "DD-r²SCAN": 0.6}, "relaxation_volume_with_the_Fermi_level_at_the_conduction_band_Å3": {"r²SCAN": -2.4, "HSE06": -3.0, "DD-r²SCAN": -2.1}}, "hop": {"largest_moves_between_its_ends": "Si by (-0.4, 0.0, 0.3) Å", "barrier_eV": {"r²SCAN": 0.98}, "migration_dipole_eV": {"r²SCAN": [5.6, -2.9, 0.6, 4.1, -0.2, 0.1]}, "migration_volume_Å3": {"r²SCAN": 1.8}, "slopes_of_the_barrier": {"meV_per_%_of_biaxial_strain": {"(0 0 1)": {"r²SCAN": -23}, "(0 1 0)": {"r²SCAN": -83}, "(1 0 0)": {"r²SCAN": 64}}, "meV_per_%_of_strain_under_uniaxial_stress": {"[1 1 0]": {"r²SCAN": -12}, "[1 -1 0]": {"r²SCAN": -9}, "[1 0 -1]": {"r²SCAN": -40}, "[0 1 1]": {"r²SCAN": -14}, "[1 0 1]": {"r²SCAN": -37}, "[0 1 -1]": {"r²SCAN": 73}}}, "classical_rates_with_an_assumed_prefactor_of_1e13_per_s": {"at_400_°C": {"log10_of_hops_per_s": {"r²SCAN": 5.6}, "factor_at_1_GPa_of_pressure": {"r²SCAN": 0.82}}, "at_1000_°C": {"log10_of_hops_per_s": {"r²SCAN": 9.1}, "factor_at_1_GPa_of_pressure": {"r²SCAN": 0.9}}}}, "agreement_of_the_methods": "No second method gave the same states, so these values aren't confirmed. With r²SCAN in VASP at 600 eV, on the same lattice, elastic constants and k-points, the migration volume is 2.2 Å³ against 1.8, which differs by 2% of the host's volume per atom. Its dipole's components change by up to 0.3 eV and its principal values by 0.3, of at most 5.6.", "series_in_r²SCAN": {"hydrostatic_pressure": {"volume_change_%": [-1.5, 0.0, 1.5], "pressure_GPa": [1.5, 0.0, -1.4], "lowest_form": {"mean_distance_from_Sb_to_its_3_nearest_Si_Å": [2.578, 2.587, 2.61], "mean_distance_from_an_empty_site_of_Si_to_its_neighbours_Å": [2.155, 2.222, 2.333]}, "saddle": {"mean_distance_from_Sb_to_its_4_nearest_Si_Å": [2.544, 2.555, 2.565], "mean_distance_from_an_empty_site_of_Si_to_its_neighbours_Å": [2.165, 2.224, 2.269]}, "barrier_eV": [1.003, 0.984, 1.007]}, "biaxial_strain_on_(0 0 1)_unless_another_is_named": {"strain_%": [-2.0, -1.0, 0.0, 1.0, 2.0], "stress_GPa": [-3.91, -1.9, 0.0, 1.78, 3.46], "volume_change_per_unit_strain": 1.27, "lowest_form": {"mean_distance_from_Sb_to_its_3_nearest_Si_Å": [2.603, 2.603, 2.587, 2.596, 2.606], "mean_distance_from_an_empty_site_of_Si_to_its_neighbours_Å": [2.064, 2.105, 2.222, 2.268, 2.31]}, "saddle": {"plane": [null, null, null, "(0 1 0)", null], "mean_distance_from_Sb_to_its_4_nearest_Si_Å": [null, null, 2.555, 2.562, null], "mean_distance_from_an_empty_site_of_Si_to_its_neighbours_Å": [null, null, 2.224, 2.249, null]}, "barrier_eV": [null, null, 0.984, 0.934, null]}, "uniaxial_stress_along_[1 1 0]_unless_another_is_named": {"strain_%": [-1.0, 0.0, 1.0], "stress_GPa": [-1.76, 0.0, 1.69], "volume_change_per_unit_strain": 0.59, "lowest_form": {"direction": ["[1 1 0]", null, "[1 -1 0]"], "mean_distance_from_Sb_to_its_3_nearest_Si_Å": [2.585, 2.587, 2.589], "mean_distance_from_an_empty_site_of_Si_to_its_neighbours_Å": [2.157, 2.222, 2.234]}, "saddle": {"direction": ["[0 1 -1]", null, "[1 0 -1]"], "mean_distance_from_Sb_to_its_4_nearest_Si_Å": [2.555, 2.555, 2.559], "mean_distance_from_an_empty_site_of_Si_to_its_neighbours_Å": [2.189, 2.224, 2.24]}, "barrier_eV": [1.08, 0.984, 0.997]}}, "run_times": ["r²SCAN relaxation and search for lower states of the perfect supercell, in our DFT code (256 atoms): 158 s on 16 vCPUs (AMD EPYC).", "r²SCAN relaxation and search for lower states, in our DFT code, 2 runs (255 atoms): 423 to 1,173 s each on 16 vCPUs (AMD EPYC).", "r²SCAN relaxations and searches for lower states under strain of the perfect supercell, in our DFT code, 8 runs (256 atoms): 170 to 340 s each on 16 vCPUs (AMD EPYC).", "r²SCAN relaxations and searches for lower states under strain, in our DFT code (255 atoms): 9,089 s on 16 vCPUs (AMD EPYC).", "r²SCAN saddle search and search for lower states, in our DFT code (255 atoms): 6,370 s on 16 vCPUs (AMD EPYC).", "r²SCAN saddle searches and searches for lower states under strain, in our DFT code (255 atoms): 20,486 s on 16 vCPUs (Intel Xeon).", "HSE06 relaxation and search for lower states of the perfect supercell, in our DFT code (256 atoms): 30 s on one H200.", "HSE06 relaxation and search for lower states, in our DFT code (255 atoms): 2,259 s on 16 vCPUs (Intel Xeon).", "HSE06 saddle search and search for lower states, in our DFT code (255 atoms): 8,709 s on 16 vCPUs (Intel Xeon Platinum 8375C).", "PBEsol relaxation and search for lower states of the perfect supercell, in our DFT code (256 atoms): 60 s on 16 vCPUs (AMD EPYC).", "PBEsol relaxation and search for lower states, in our DFT code (255 atoms): 187 s on 16 vCPUs (AMD EPYC).", "PBEsol saddle search and search for lower states, in our DFT code (255 atoms): 6,578 s on 16 vCPUs (Intel Xeon).", "DD-r²SCAN relaxation and search for lower states of the perfect supercell, in our DFT code (256 atoms): 47 s on one H200.", "DD-r²SCAN relaxation and search for lower states, in our DFT code, in which at least one calculation stopped for want of memory (255 atoms): 3,054 s on 16 vCPUs (Intel Xeon).", "DD-r²SCAN relaxation and search for lower states, in our DFT code (255 atoms): 13,955 s on 32 vCPUs (Intel Xeon).", "DD-r²SCAN saddle search and search for lower states, in our DFT code (255 atoms): 3,184 s on 16 vCPUs (Intel Xeon)."]}